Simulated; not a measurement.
{"formula": "Mn2FeGe", "space_group": "F-43m", "property": "magnetic ground state among collinear orders", "method": {"name": "r²SCAN", "program": "dft", "known_error": "On metals of V to Ni other than oxides and halides in our tests, it told rightly whether a magnet has a net moment or is an antiferromagnet in 82 of 96, made strong magnets' net moments 14% too large on average, and gave moments to 13 of 22 that have no magnetic order. Its competing phases and elements may have used one too. Put on one zero, their energies agreed within 0.13 meV per atom in nine of ten, but about one magnetic run in fifty ended in another state."}, "notes": ["The moments are spins alone, and a site's is that within a sphere whose radius is about 0.4 of its atom's shortest bond.", "A label such as Mn1 counts that element's sites, in the structure's order.", "r²SCAN puts the magnetic metals Cr, Fe and Co too low in energy beside many of their compounds, so one that has been made can seem unstable, most of all where that element is among its competing phases.", "r²SCAN can give a metal moments that are too large, or that the real one lacks, and can choose the wrong order.", "r²SCAN's large moments on Mn made several metals' volumes over 5% too large in our tests."], "caution": "Some of these results are doubtful; see the notes after them.", "values": {"magnetic_order": "antiferromagnetic", "kind_of_order_is_decided_in_this_method": true, "net_moment_μB_per_formula_unit": 0.0, "site_moments_μB": {"Mn1": [3.24, -3.24], "Mn2": [3.26, -3.26], "Fe": [2.33, -2.33]}, "list_of_orders": [{"order": "spins opposed in all of the Mn1–Mn2 pairs at 2.54 Å, none of the Fe–Mn2 pairs at 2.54 Å and all of the Fe–Mn1 pairs at 2.93 Å (1.5 μB on Fe)", "energy_meV_per_magnetic_atom": -143}, {"order": "the ground state's order (spins opposed in 3/4 of the Mn1–Mn2 pairs at 2.54 Å, 1/4 of the Fe–Mn2 pairs at 2.54 Å and half of the Fe–Mn1 pairs at 2.93 Å)", "energy_meV_per_magnetic_atom": -139}, {"order": "spins opposed in half of the Mn1–Mn2 pairs at 2.54 Å, half of the Fe–Mn2 pairs at 2.54 Å and 1/3 of the Fe–Mn1 pairs at 2.93 Å", "energy_meV_per_magnetic_atom": -121}, {"order": "parallel spins", "energy_meV_per_magnetic_atom": 0}, {"order": "Fe opposed to Mn (spins opposed in none of the Mn1–Mn2 pairs at 2.54 Å, all of the Fe–Mn2 pairs at 2.54 Å and all of the Fe–Mn1 pairs at 2.93 Å) (1.3 μB on Fe)", "energy_meV_per_magnetic_atom": 217}]}, "structure": {"cell": {"a": 5.907}, "sites": [["Mn", "4a", 0, 0, 0], ["Mn", "4c", 0.25, 0.25, 0.25], ["Fe", "4b", 0.5, 0.5, 0.5], ["Ge", "4d", 0.75, 0.75, 0.75]], "relaxed_in": "r²SCAN", "starting_structure": "a calculated one from the Open Quantum Materials Database"}, "ground_state": {"method": "r²SCAN", "program": "dft", "energy_above_hull_meV_per_atom": 88}, "notes_on_the_results": {"notes": ["By their coarse meshes of k-points, the list's energies can be several meV off.", "In a separate calculation of its elastic constants at 0 K, a strain lowered the structure's energy, so it came out mechanically unstable. These values are for it undistorted.", "Another structure of this formula, one built by analogy with a form of Co₂FeGe, in space group Fm-3m, lies 25 meV per atom below the crystal.", "Spins are opposed in 1/4 of the Fe–Mn2 pairs at 2.56 Å and in 3/4 of the Mn1–Mn2 pairs at 2.56 Å.", "This is the lowest state found from 16 collinear starts. The list's distances and energies, per Mn or Fe atom, are from rougher runs with fewer k-points, on the structure relaxed from parallel spins. With the two compared states relaxed and with the full k-points, this state lies 149 meV per Mn or Fe atom below parallel spins. The order that is lowest in the list ends 4.0 meV per Mn or Fe atom above this one. The list leaves out further states, from −37 up.", "In its magnetic order, a distortion strains the crystal by up to 1.7% and shifts atoms by up to 0.03 Å, which is averaged out in the structure that is given."]}}